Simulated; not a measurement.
{"formula": "Cs2Zr(BO3)2", "space_group": "R-3m", "property": "spin–orbit splittings at the band edges", "method": {"name": "r²SCAN with spin–orbit coupling", "program": "dft", "known_error": "In our tests on 11 semiconductors with no atom heavier than tellurium, r²SCAN's split-off energies were typically 5% under the measured ones (in Carrier and Wei, arXiv:cond-mat/0403409), while its gaps are usually too narrow, and its spin splittings have had only one test against measurement (Sakano et al., arXiv:1205.3005)."}, "notes": ["The bands, and so the gap, were made self-consistent with spin–orbit coupling, with no atom moved.", "The crystal has an inversion, which with time reversal keeps every level twofold, so no band's spins are split.", "The remaining notes are on the crystal's structure and ground state.", "The gap in r²SCAN+rVV10 is typically 20 to 30% too narrow, by our tests."], "caution": "The crystal's structure or ground state is in some doubt; see the notes after the results.", "structure": {"cell": {"a": 5.383, "c": 20.166}, "sites": [["Cs", "6c", 0, 0, 0.2119], ["Zr", "3a", 0, 0, 0], ["B", "6c", 0, 0, 0.3913], ["O", "18h", 0.1481, 0.8519, 0.6074]], "relaxed_in": "r²SCAN+rVV10", "starting_structure": "a calculated one, made by putting other elements into a structure from the Materials Project or the Crystallography Open Database and relaxing it with the learned potential PET-OMat"}, "values": {"r²SCAN_gap_without_the_coupling_eV": 4.02, "r²SCAN_gap_with_the_coupling_eV": 4.02, "valence_top_at": "Γ", "conduction_bottom_at": "Γ", "valence_spin_splitting_meV": 0, "valence_spin_splitting_coefficient_α_eV_Å": 0, "conduction_spin_splitting_meV": 0, "conduction_spin_splitting_coefficient_α_eV_Å": 0}, "ground_state": {"method": "r²SCAN+rVV10", "program": "dft", "energy_above_hull_meV_per_atom": 0, "magnetic_order": "none"}, "notes_on_the_results": {"notes": ["Without the coupling, neither edge is a threefold level that lies clear of the other bands, so no split-off energy is given.", "The remaining notes are on the crystal's structure and ground state.", "The crystal's strongest bonds, judged by their lengths, formed layers before its relaxation, and now form a three-dimensional network."]}, "run_times": {"this_property": ["r²SCAN single point, 2 runs (11 atoms): 6 s (108 k-points) and 13 s (245 k-points) on 4 vCPUs (Intel Xeon).", "r²SCAN single point with band energies, 2 runs (11 atoms, 108 k-points): 6 s (bands at 3 k-points) and 11 s (bands at 50 k-points) on 4 vCPUs (Intel Xeon).", "r²SCAN+SOC single point with band energies (11 atoms, 108 k-points, with a search for the band edges over many further k-points): 8 s on 16 vCPUs (Intel Xeon).", "Together these used 4.5 vCPU-minutes."]}}